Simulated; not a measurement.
{"formula": "Ti2Ni2Sn", "space_group": "Cmmm", "property": "optical response and colour of a metal", "method": {"name": "r²SCAN", "program": "dft", "known_error": "In our tests on 21 metals, its reflectance near 633 nm missed the measured one by 4 percentage points in the median, but by 19 to 28 in copper, TiN and AuAl₂, and in an earlier test by 38 in VN."}, "notes": ["The spectrum is that of independent particles, without local fields or spin–orbit coupling. The free electrons' damping isn't calculated, but taken as 0.1 eV. The transitions between bands are smeared by 0.1 eV, and their lifetimes, which would smooth peaks and dips, are left out.", "A reflectance is a flat surface's at normal incidence, and the colour is that of its mirror reflection in daylight. They and ε are means over polarisations. The film is free-standing and has that mean ε, and the sunlight is AM1.5G. The sphere is far smaller than the wavelength, and a value for a range is a mean over photon energy. The dip is the lowest clear local minimum from 390 to 750 nm, and its place is only rough.", "The lowest plasmon is taken as the first energy at which ε₁ rises through zero with an ε₂ under 2, or under 5 if that zero is sharp. The strongest peak of energy loss can lie far higher. Over 8 eV ε₁ often grazes zero, so the plasmon can be many eV wide, and another zero could have counted. Its energy hasn't been tested against measurement."], "structure": {"cell": {"a": 3.883, "b": 12.842, "c": 3.073}, "sites": [["Ti", "4i", 0, 0.1448, 0], ["Ni", "4j", 0, 0.3037, 0.5], ["Sn", "2c", 0.5, 0, 0.5]], "relaxed_in": "r²SCAN", "starting_structure": "a calculated one from the Alexandria database"}, "values": {"unscreened_plasma_energy_of_free_electrons_eV": 3.98, "least_unscreened_plasma_energy_over_polarisations_eV": 2.33, "polarisation_of_plasmon_and_onset": "along c", "lowest_plasmon_eV": 15.41, "interband_onset_eV": null, "reflectance_percent": {"450 nm": 55, "550 nm": 52, "633 nm": 54, "650 nm": 54}, "permittivity_at_633_nm": {"ε1": 6.1, "ε2": 25}, "dip_in_reflectance": {"wavelength_nm": 520, "reflectance_percent": 51}, "interband_ε2": {"0.5 eV": 49, "0.75 eV": 47, "1 eV": 27, "1.25 eV": 21, "1.5 eV": 23, "2 eV": 24, "3 eV": 18, "5 eV": 9.1}, "colour_CIELAB": {"L*": 78, "a*": 3, "b*": -2, "C*": 3}, "sunlight_absorbed_by_an_opaque_piece_percent": 43, "daylight_through_a_10_nm_film_percent": 20, "width_of_hyperbolic_range_eV": 0.0, "absorption_of_a_small_sphere_in_water_um2_per_um3": {"400 to 700 nm": 12, "700 to 1350 nm": 4.8}, "mean_interband_ε2_from_800_to_2500_nm": 33}, "ground_state": {"method": "r²SCAN", "program": "dft", "energy_above_hull_meV_per_atom": 102, "magnetic_order": "none"}, "notes_on_the_results": {"notes": ["The free electrons' plasma energy is 3.98 eV (3.5 along a, 2.3 along b and 5.5 along c). The plasmon is given for light polarised along c, where the crystal conducts best. That polarisation's ε₁ first rises through zero at 1.49 eV, but with an ε₂ of 21 that is too damped to count as a plasmon. The lowest zero that is sharp, or has little loss, is the plasmon at 15.41 eV.", "For light polarised along c, the ε₂ of the transitions between bands is already over 1 at 0.3 eV, the lowest energy that is looked at, so no onset is given. A clear window, in which it stays under 1 just above the plasmon, is looked for only where the plasmon lies under 5 eV.", "At 633 nm, depending on the polarisation, it reflects 53% along a, 56% along b and 55% along c, a contrast of 3 points.", "The absorption of a small sphere of it in water has no strong, clear peak between 0.5 and 5 eV, but rises to 58 μm² per μm³ by 5 eV. The sphere's plasmon needs ε₁ near −3.5 and a small ε₂.", "From 0.35 eV to 1.48 eV, ε₁ is negative for one polarisation and positive for another, and that is the widest of several such stretches. But to count as hyperbolic it has to be larger in size than ε₂ in both, and no such range is 0.05 eV wide. Within that stretch it comes nearest at 1.11 eV, where ε is −6.4 + 23i along a, 19 + 23i along b and −20 + 23i along c.", "The remaining notes are on the crystal's structure and ground state.", "Another structure of this formula, one built by analogy in space group P4_2/mnm, lies 89 meV per atom below the crystal."]}, "run_times": {"this_property": ["r²SCAN single point with independent-particle optics (5 atoms, 768 k-points, 83 bands, k·p interpolation between the k-points): 1.8 min on 4 vCPUs (Intel Xeon)."]}}